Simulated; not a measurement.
{"formula": "SrCr4Se8", "space_group": "R-3m", "property": "relaxed structure and formation energy", "method": {"name": "r²SCAN+rVV10", "program": "dft", "known_error": "On compounds with a large volume per atom in our tests, it missed measured formation enthalpies by 0.06 eV per atom and volumes by 1.7% on average. Its competing phases and elements may have used any of our builds. Put on one zero, their energies agreed within 0.13 meV per atom in nine of ten, but about one magnetic run in fifty ended in another state."}, "notes": ["A learned potential took the relaxation's first steps, and DFT finished it. No distortion of lower symmetry was looked for, except any that an order of spins or orbitals brings, so the crystal may be unstable against one.", "The hull is built from a list of measured and predicted phases of these elements, in the same method. Most of those were relaxed by a learned potential and then loosely by DFT, which in a few left the potential's cell as it was.", "In our tests the cohesive energies of 22 transition metals missed by 0.4 eV per atom on average, and a compound carries its elements' errors in proportion.", "The states at the Fermi level are averaged over about 0.1 eV.", "A label such as Cr1 counts that element's sites, in the structure's order.", "Our list of phases has no other structure of this formula, so none was compared.", "Without a U, r²SCAN+rVV10 can turn an insulating sulfide or selenide with moments into a metal, as r²SCAN did GaV₄S₈ in our tests, though most such metals had no gap in HSE06 either.", "r²SCAN+rVV10 can give a metal moments that are too large, or that the real one lacks, and can choose the wrong order."], "caution": "Some of these results are doubtful; see the notes after them.", "values": {"formation_energy_eV_per_atom": -0.967, "energy_above_hull_meV_per_atom": 42, "cohesive_energy_eV_per_atom": 3.93, "band_gap_eV": 0.0, "states_at_fermi_level_per_eV_per_atom": 0.41, "unenhanced_sommerfeld_coefficient_mJ_per_K2_per_mol_of_atoms": 0.96, "density_g_per_cm3": 4.79, "volume_Å3_per_atom": 24.74, "magnetic_order": "ferromagnetic", "kind_of_order_is_decided_in_this_method": false, "net_moment_μB_per_formula_unit": 10.52, "dimensions_of_bonding": 3, "is_polar": false, "nearest_neighbours_Å": {"Cr–Se": 2.49, "Sr–Se": 3.05}, "neighbours": {"Sr": "6 Se at 3.05 Å", "Cr1": "6 Se at 2.49 Å [CrSe₆ octahedron]", "Cr2": "6 Se at 2.52 Å [CrSe₆ octahedron]", "Se1": "3 Cr at 2.52 Å", "Se2": "3 Cr (1 at 2.49 and 2 at 2.52 Å) and 1 Sr at 3.05 Å"}, "shortest_distances_of_other_pairs_Å": {"Cr–Cr": 3.56}, "lowest_mixture_of_other_formulas": [{"formula": "Cr2Se3", "space_group": "R-3", "share_of_atoms": 0.769, "formation_energy_eV_per_atom": -0.834, "structure_is_from": "the Materials Project"}, {"formula": "SrSe", "space_group": "Fm-3m", "share_of_atoms": 0.154, "formation_energy_eV_per_atom": -2.388, "structure_is_from": "the Materials Project"}, {"formula": "Se", "share_of_atoms": 0.077}], "energy_above_that_mixture_meV_per_atom": 42}, "structure": {"cell": {"a": 7.122, "c": 21.967}, "sites": [["Sr", "3a", 0, 0, 0], ["Cr", "3b", 0, 0, 0.5], ["Cr", "9d", 0.5, 0, 0.5], ["Se", "6c", 0, 0, 0.2334], ["Se", "18h", 0.1642, 0.8358, 0.5656]], "relaxed_in": "r²SCAN+rVV10", "before_relaxation": {"source": "a calculated one from the Alexandria database", "space_group": "R-3m", "cell": {"a": 7.196, "c": 22.275}, "sites": [["Sr", "3a", 0, 0, 0], ["Cr", "3b", 0, 0, 0.5], ["Cr", "9d", 0.5, 0, 0.5], ["Se", "6c", 0, 0, 0.231], ["Se", "18h", 0.1648, 0.8352, 0.5642]]}}, "notes_on_the_results": {"notes": ["Through its 6 Se, Sr shares edges with 6 Cr, and corners with 6 Cr. Through its 6 Se, Cr1 shares edges with 6 Cr, and corners with 6 Sr. Through its 6 Se, Cr2 shares edges with 2 Sr and 6 Cr.", "The formation energy is relative to fcc Sr (ferromagnetic in r²SCAN+rVV10, unlike the real metal; the moments lower that metal by about 8 meV per Sr atom), antiferromagnetic bcc Cr and trigonal Se.", "The relaxed crystal is itself among the listed phases, one from Alexandria.", "The magnetic order is undecided, since the lowest states are too close to rank with confidence."]}, "run_times": {"relaxation_and_ground_state": ["The learned potential PET-OMat, first guess at the structure, which DFT may not use (13 atoms): 8 s on 4 vCPUs (Intel Xeon).", "r²SCAN+rVV10 single point, 2 runs (13 atoms): 15 s (100 k-points, light settings) and 21 s (36 k-points, spin-polarised) on 4 vCPUs (AMD EPYC).", "r²SCAN+rVV10 single point, 19 runs (spin-polarised): from 8 s (13 atoms, 100 k-points, light settings) to 3.7 min (26 atoms, 200 k-points) on 16 vCPUs (AMD EPYC), summing to 13 min.", "r²SCAN+rVV10 relaxation, 5 runs (spin-polarised): from 23 s (13 atoms, 162 k-points, 5 steps) to 1.9 min (52 atoms, 36 k-points, 6 steps) on 16 vCPUs (AMD EPYC), summing to 5.8 min.", "r²SCAN+rVV10 single point with band energies (13 atoms, 400 k-points, bands at 90 k-points, spin-polarised): 41 s on 16 vCPUs (AMD EPYC).", "Together these used 5.3 vCPU-hours."]}}